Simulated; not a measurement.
{"formula": "Mo4Mn2Al3C3", "space_group": "C2/c", "property": "orbital make-up of the electronic states", "method": {"name": "r²SCAN, with Löwdin's projections of the states", "program": "our DFT code", "known_error": "In our tests on 61 crystals, our DFT code and VASP agreed within 0.05 eV on a centre and 1 point on a share nine times in ten, but another choice of orbitals often changes a share by 10 to 60% of itself, and typically moves a centre by 0.1 eV, or by 0.3 for an early metal's d and 0.7 for a metal's p."}, "notes": ["Our DFT code projects the states on free atoms' orbitals, made orthogonal by Löwdin's method, and our own script averages over energy, so counts and shares are approximate.", "A shell's centre is the mean energy of the middle 80% of its filled states, over all its element's atoms, and its marks are the means around their 10% and 90% points. Its count includes its share of the bonds, so a formally empty shell has one too.", "Energies are from the Fermi level, and states are counted down to −12 eV, or −17 for Mo 4d, Al 3p and C 2p. A shell may have gaps between its marks, so its centre is a mean and needn't be a level. Weight in a distant band can pull a mark far out, and the centre too.", "Densities of states are of both spins, and are converged to about 5%, except beside narrow peaks and in dips. Those at the Fermi level are averaged over about 0.1 eV, so beside a steep edge they take in its tail.", "The rest of the states lies in shells that aren't named, such as most elements' outer s, or in no orbital, as between the atoms. Most metals' empty p shells aren't projected on, so their neighbours' counts and shares take in part of that weight.", "The remaining notes are on the crystal's structure and ground state.", "r²SCAN can give a metal moments that are too large, or that the real one lacks, and can choose the wrong order."], "values": {"filled_shells": {"Mo 4d": {"electrons_per_atom": 5.2, "centre_eV": -3.61, "lower_mark_eV": -8.0, "upper_mark_eV": -0.7}, "Mn 3d": {"electrons_per_atom": 5.6, "centre_eV": -2.99, "lower_mark_eV": -5.5, "upper_mark_eV": -1.0}, "Al 3p": {"electrons_per_atom": 2.2, "centre_eV": -3.83, "lower_mark_eV": -7.6, "upper_mark_eV": -1.4}, "C 2p": {"electrons_per_atom": 3.2, "centre_eV": -5.46, "lower_mark_eV": -7.2, "upper_mark_eV": -2.8}}, "states_at_the_fermi_level_per_eV_per_atom": 0.49, "mean_states_per_eV_per_atom_in_ranges_from_the_fermi_level": {"−1.5 to 0 eV": 0.41, "−0.3 to 0 eV": 0.45, "0 to 0.3 eV": 0.58, "0 to 1.5 eV": 0.65}, "shares_at_the_fermi_level_percent": {"Mo 4d": 61, "Mn 3d": 20, "Al 3p": 7, "C 2p": 5, "the rest": 6}, "states_at_the_fermi_level_per_eV_per_atom_of_its_element": {"Mo 4d": 0.9, "Mn 3d": 0.57, "Al 3p": 0.14, "C 2p": 0.1}}, "structure": {"cell": {"a": 8.863, "b": 5.126, "c": 13.8, "beta": 102.4}, "sites": [["Mo", "8f", 0.1122, 0.0848, 0.088], ["Mo", "8f", 0.222, 0.0831, 0.412], ["Mn", "8f", 0.0545, 0.4155, 0.9097], ["Al", "4e", 0, 0.9189, 0.25], ["Al", "8f", 0.1671, 0.416, 0.25], ["C", "4c", 0.25, 0.25, 0], ["C", "8f", 0.0813, 0.2561, 0.4999]], "relaxed_in": "r²SCAN", "starting_structure": "a calculated one from the Open Quantum Materials Database"}, "ground_state": {"method": "r²SCAN", "program": "our DFT code", "energy_above_hull_meV_per_atom": 83, "magnetic_order": "ferromagnetic"}, "notes_on_the_results": {"notes": ["Within 1.5 eV of the Fermi level the density of states, per eV and atom and averaged over about 0.1 eV, is highest (0.85) at the upper end of that range. Within 1.5 eV of the Fermi level it is lowest (0.36) at −1.10 eV."]}, "run_times": {"this_property": ["Our DFT code, r²SCAN single point with density of states (24 atoms, 8×8×8 k-mesh, 15×15×15 k-mesh for the density of states, spin-polarised): 13 min on 16 vCPUs (Intel Xeon)."]}}